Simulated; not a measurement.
{"formula": "C7H3N2O6Rb", "space_group": "C2/c", "property": "dielectric response", "method": {"name": "r²SCAN perturbation theory for the field, and r²SCAN+rVV10 finite displacements for the vibrations, at 0 K", "program": "dft"}, "notes": ["Harmonic stretches of bonds to H lie several per cent above the real ones.", "Any group that turns in the real crystal, and would add to the static permittivity, is held here in one orientation.", "The indices and the reflectance, at normal incidence, hold well below the gap and above the vibrations, and the polarisability is by Clausius and Mossotti's relation. A single permittivity is a mean over directions, and the single index and the reflectance follow from the mean electronic permittivity. The principal indices are listed lowest first, and the birefringence is their spread.", "Tensors have x along a and y in the plane of a and b, and a Born tensor is that of the atom at its site's listed position, with a row for each direction of the field. An element's sites are numbered in the structure's order.", "The listed frequencies are harmonic, at Γ and transverse, with each degenerate set given once. Stability away from Γ wasn't calculated.", "The remaining notes are on the crystal's structure and ground state.", "The gap in r²SCAN+rVV10 is typically 20 to 30% too narrow, by our tests."], "caution": "Some of these results are doubtful; see the notes after them.", "values": {"static_permittivity": 4.04, "electronic_permittivity": 2.68, "ionic_permittivity": 1.35, "refractive_index": 1.64, "principal_refractive_indices": [1.435, 1.701, 1.758], "birefringence": 0.322, "reflectance_below_the_gap": 0.058, "electronic_polarisability_Å3_per_formula_unit": 19.5, "static_permittivity_tensor": [[4.07, 0, -0.03], [0, 3.9, 0], [-0.03, 0, 4.13]], "electronic_permittivity_tensor": [[2.27, 0, -0.42], [0, 2.89, 0], [-0.42, 0, 2.87]], "born_charges_e": [{"site": "Rb", "mean": 1.37, "tensor": [[1.17, 0, -0.24], [0, 1.59, 0], [-0.16, 0, 1.35]]}, {"site": "C1", "mean": 0.12, "tensor": [[0.1, 0, -0.12], [0, -0.13, 0], [-0.12, 0, 0.39]]}, {"site": "C2", "mean": -0.32, "tensor": [[-0.17, 0, 0.19], [0, -0.35, 0], [0.28, 0, -0.45]]}, {"site": "C3", "mean": 1.52, "tensor": [[1.28, 0, -0.97], [0, 2.14, 0], [-0.74, 0, 1.15]]}, {"site": "C4", "mean": 0.07, "tensor": [[0.05, -0.12, 0.01], [-0.07, 0.08, -0.01], [-0.07, 0.22, 0.06]]}, {"site": "C5", "mean": -0.27, "tensor": [[-0.07, 0.11, 0.23], [0.09, -0.29, -0.16], [0.25, -0.04, -0.45]]}, {"site": "O1", "mean": -1.29, "tensor": [[-1.23, -0.41, 0.55], [-0.26, -1.51, 0.3], [0.43, 0.44, -1.14]]}, {"site": "O2", "mean": -0.9, "tensor": [[-0.46, 0.26, 0.17], [0.19, -1.46, -0.21], [0.16, -0.17, -0.77]]}, {"site": "O3", "mean": -0.97, "tensor": [[-0.63, -0.03, 0.42], [-0.05, -0.75, 0.26], [0.5, 0.17, -1.52]]}, {"site": "N", "mean": 1.69, "tensor": [[0.86, -0.38, -0.79], [-0.37, 1.96, 0.18], [-0.86, 0.26, 2.26]]}, {"site": "H1", "mean": 0.24, "tensor": [[0.22, 0, 0], [0, 0.29, 0], [-0.05, 0, 0.21]]}, {"site": "H2", "mean": 0.21, "tensor": [[0.18, 0, -0.02], [0.04, 0.2, 0.02], [-0.01, 0.01, 0.24]]}], "infrared_active_frequencies_cm-1": [30, 74, 86, 94, 110, 112, 123, 132, 133, 156, 178, 182, 218, 246, 321, 345, 370, 380, 459, 467, 541, 543, 607, 665, 724, 733, 743, 781, 800, 829, 930, 934, 943, 957, 976, 1017, 1080, 1098, 1201, 1232, 1338, 1363, 1380, 1398, 1433, 1462, 1532, 1546, 1601, 1634, 1637, 3209, 3209, 3219], "permittivity_that_each_adds": [0.26, 0.04, 0.01, 0.13, 0.2, 0.07, 0.28, 0.02, 0.02, 0.01, 0.0, 0.09, 0.0, 0.0, 0.0, 0.01, 0.01, 0.0, 0.0, 0.0, 0.0, 0.0, 0.0, 0.0, 0.01, 0.02, 0.01, 0.0, 0.0, 0.0, 0.0, 0.0, 0.0, 0.0, 0.0, 0.0, 0.01, 0.0, 0.0, 0.0, 0.04, 0.02, 0.01, 0.0, 0.0, 0.0, 0.01, 0.02, 0.0, 0.0, 0.02, 0.0, 0.0, 0.0], "other_optical_frequencies_cm-1": [19, 37, 65, 70, 81, 99, 105, 105, 106, 130, 133, 155, 165, 180, 182, 222, 227, 323, 346, 372, 380, 464, 472, 542, 545, 608, 666, 724, 735, 747, 780, 800, 832, 929, 936, 943, 956, 976, 1015, 1083, 1099, 1201, 1232, 1340, 1360, 1396, 1403, 1436, 1464, 1541, 1566, 1603, 1640, 1645, 3208, 3209, 3219], "highest_polar_longitudinal_frequency_cm-1": 3220}, "structure": {"cell": {"a": 10.058, "b": 18.461, "c": 7.391, "beta": 138.51}, "sites": [["Rb", "4e", 0, 0.0451, 0.25], ["C", "4e", 0, 0.6342, 0.25], ["C", "4e", 0, 0.7868, 0.25], ["C", "4e", 0, 0.869, 0.25], ["C", "8f", 0.0523, 0.251, 0.9592], ["C", "8f", 0.0542, 0.3262, 0.9568], ["O", "8f", 0.0128, 0.1006, 0.9145], ["O", "8f", 0.096, 0.4315, 0.1625], ["O", "8f", 0.2051, 0.3314, 0.3909], ["N", "8f", 0.1222, 0.366, 0.1857], ["H", "4e", 0, 0.5757, 0.25], ["H", "8f", 0.092, 0.222, 0.1218]], "relaxed_in": "r²SCAN+rVV10", "starting_structure": "a measured one from the Crystallography Open Database"}, "ground_state": {"method": "r²SCAN+rVV10", "program": "dft", "energy_above_hull_meV_per_atom": 508, "magnetic_order": "none"}, "notes_on_the_results": {"notes": ["Of the 1.35 that the ions add to the mean permittivity, 0.28 comes from the vibration at 123 cm⁻¹ (kinetic energy 63% O and 33% C), 0.26 from that at 30 cm⁻¹ (58% O, 20% Rb, 11% N and 10% C) and 0.20 from that at 110 cm⁻¹ (60% Rb and 25% O). The polar vibrations' mean frequency, weighted by what each adds and taken over inverse squares, is 61 cm⁻¹.", "The lowest optical vibration's kinetic energy is 45% Rb and 39% O, and the highest one's 92% H.", "The lowest frequency is too near zero to tell whether the crystal would distort, since for such a vibration a real one under 20 cm⁻¹ can't be told from an imaginary one.", "The structure's symmetry forbids piezoelectricity.", "The remaining notes are on the crystal's structure and ground state.", "Its volume ends 6% smaller than in the measured structure from which it began."], "on_the_method": {"known_error": "In our tests against measurements, in r²SCAN, electronic permittivities of main-group and closed-shell compounds were typically 4% too high (65 crystals), and static ones under 20 were 4% off (85, mostly measured at room temperature), but no tested crystal was molecular or hydrogen-bonded."}}, "run_times": {"this_property": ["r²SCAN+rVV10 finite-difference Γ-point phonons with their ground state (38 atoms, 32 k-points): 12 min on 16 vCPUs (Intel Xeon).", "r²SCAN DFPT permittivity and Born charges with their ground state (38 atoms, 32 k-points, further k-points of its own for the field's response): 28 s on 16 vCPUs (AMD EPYC).", "Together these used 3.3 vCPU-hours."]}}